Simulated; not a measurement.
{"material": "amorphous Sc₀.₆Zr₀.₄O₁.₄₆N₀.₁₆ on GaN", "family": "amorphous insulators on GaN and silicon carbide", "design": {"channel": "GaN", "host": "Sc", "guest": "Zr", "share": 0.4, "nitrogen": 0.1}, "what": "one cell of amorphous Sc₀.₆Zr₀.₄O₁.₄₆N₀.₁₆", "formula": "Sc24Zr16N6O59", "method": "Quenched from the melt with the learned potential PET-MAD, which also gave the vibrations, and relaxed with its cell in r²SCAN (our DFT code). The gap with vibrations is from one snapshot, so its difference from the gap at rest is noisy. A gap is at Γ. It passes over one filled level for every 20 anions, and up to as many empty ones that are spread over fewer than ten atoms. The optical permittivity is from r²SCAN in VASP.", "check_against_measurements": {"summary": "Barriers for holes were compared with 18 photoemission values from three groups, mostly of simple oxides on GaN. A change of insulator within one group's values was 0.63 eV off, against 1.03 eV for predicting no change, but among the metal oxides alone it was hardly better than predicting no change. Barriers for electrons failed the same check (1.6 eV off, no better than no change), and oxynitrides, the interface's own dipole and the other properties are unchecked.", "properties": {"barrier for holes": {"bar": "missed, with an error in a change of 0.63 eV, where 0.5 was allowed and predicting no change gives 1.03", "least_change_taken_as_resolved": "0.65 eV"}}, "failed": {"barrier for electrons": "an error in a change of 1.63 eV, against a bar of 0.50 and 1.60 for predicting no change"}}, "known_limit": "Against 12 measured cases on GaN and SiC, ten of this method's conduction edges were within about 0.8 eV, as often high as low. MgO's was about 3 eV too low, and that of an oxide of Al and Ti 1.5 eV too high. So a change in the barrier for electrons between insulators was no better than predicting none.", "caveats": ["By our own rule, a cell is partly crystallised if its cations' strongest Bragg peak is over half a perfect crystal's. Glassy ones have 0.15 to 0.4 of it, and some lie between.", "The hybrid's gaps of these glasses can miss those of real films by about 2 eV either way. Silica's is 9.9 eV against a measured 8.9 (Afanas'ev and Stesmans, 2000), and MgO's barriers on GaN are 2.3 eV for holes and 0.1 for electrons, against a measured 1.2 and 2.8 (Supardan and colleagues, 2019)."], "quench_ps": 13.8, "partly_crystallised": false, "density_g_cm3": 4.008, "optical_permittivity_zz": 4.314, "gap_ev": {"r2scan": 3.5, "hse06": 4.407, "dielectric_dependent_pbe0": 5.007, "dielectric_dependent_pbe0_with_vibrations": 4.652}, "cations": {"Sc": {"anions_around": 5.75, "median_bond_angstrom": 2.12}, "Zr": {"anions_around": 6.062, "median_bond_angstrom": 2.129}}, "largest_force_left_ev_angstrom": 0.039, "structure_from_learned_potential": {"lattice_angstrom": [[11.375, 0.0, 0.0], [0.0, 11.375, 0.0], [0.0, 0.0, 11.375]], "sites_fractional": [["Sc", 0.498, 0.8882, 0.1576], ["O", 0.758, 0.5293, 0.4918], ["Sc", 0.5486, 0.1334, 0.257], ["Zr", 0.8146, 0.9522, 0.2023], ["Sc", 0.575, 0.8087, 0.8869], ["Zr", 0.0565, 0.1532, 0.9881], ["O", 0.1331, 0.1529, 0.8186], ["Sc", 0.5216, 0.1783, 0.5508], ["Zr", 0.0819, 0.0298, 0.7063], ["O", 0.0758, 0.755, 0.9928], ["Zr", 0.7492, 0.2551, 0.7984], ["O", 0.9883, 0.8885, 0.2442], ["N", 0.0593, 0.3564, 0.9637], ["O", 0.6727, 0.4636, 0.7074], ["O", 0.4825, 0.7219, 0.2252], ["O", 0.6168, 0.8191, 0.0546], ["O", 0.0218, 0.5466, 0.1011], ["Sc", 0.8311, 0.5043, 0.0437], ["O", 0.9928, 0.4798, 0.3671], ["N", 0.1839, 0.4013, 0.509], ["Zr", 0.7896, 0.9758, 0.7399], ["Sc", 0.6413, 0.6277, 0.6115], ["O", 0.2189, 0.9275, 0.7883], ["Sc", 0.5455, 0.1052, 0.9281], ["Sc", 0.0553, 0.0514, 0.255], ["O", 0.3451, 0.5859, 0.3559], ["Zr", 0.1908, 0.528, 0.6571], ["O", 0.5584, 0.3236, 0.4517], ["O", 0.5433, 0.7674, 0.5393], ["O", 0.1645, 0.0136, 0.0216], ["O", 0.7446, 0.8381, 0.8348], ["O", 0.5126, 0.5499, 0.5133], ["Zr", 0.3825, 0.6215, 0.8417], ["O", 0.5801, 0.2817, 0.8772], ["Sc", 0.8476, 0.2166, 0.2521], ["O", 0.2249, 0.061, 0.2928], ["Zr", 0.2484, 0.2423, 0.5958], ["Zr", 0.8472, 0.5284, 0.7481], ["Sc", 0.0709, 0.5602, 0.9303], ["O", 0.3547, 0.5992, 0.6692], ["O", 0.144, 0.6818, 0.2569], ["O", 0.3437, 0.1963, 0.4489], ["Sc", 0.2212, 0.8574, 0.9546], ["Sc", 0.37, 0.0134, 0.7178], ["O", 0.6329, 0.0944, 0.4195], ["Sc", 0.38, 0.2971, 0.8394], ["O", 0.2205, 0.0438, 0.5865], ["N", 0.3999, 0.1947, 0.692], ["Sc", 0.3211, 0.0052, 0.4319], ["O", 0.3694, 0.1595, 0.942], ["O", 0.8784, 0.3549, 0.6792], ["O", 0.9184, 0.042, 0.6198], ["O", 0.9425, 0.1056, 0.1216], ["Zr", 0.0343, 0.3131, 0.7769], ["Sc", 0.814, 0.495, 0.332], ["O", 0.7147, 0.0859, 0.8584], ["O", 0.7182, 0.9454, 0.5737], ["N", 0.6635, 0.5668, 0.0289], ["O", 0.8009, 0.671, 0.6752], ["O", 0.1664, 0.2155, 0.1217], ["Zr", 0.6548, 0.6674, 0.1676], ["O", 0.9592, 0.9335, 0.8116], ["O", 0.8699, 0.3759, 0.1733], ["O", 0.687, 0.8664, 0.2919], ["Sc", 0.3857, 0.6758, 0.5123], ["Sc", 0.9041, 0.798, 0.914], ["N", 0.6945, 0.1982, 0.6329], ["O", 0.9168, 0.1965, 0.8529], ["O", 0.3874, 0.7719, 0.9288], ["O", 0.0317, 0.5016, 0.746], ["O", 0.7148, 0.1137, 0.1892], ["Sc", 0.7091, 0.3686, 0.5469], ["O", 0.8844, 0.0579, 0.3442], ["Sc", 0.9936, 0.7273, 0.162], ["Sc", 0.4989, 0.4698, 0.3692], ["O", 0.8567, 0.8332, 0.0745], ["Sc", 0.2511, 0.2493, 0.2987], ["N", 0.8252, 0.2861, 0.4238], ["Sc", 0.315, 0.096, 0.0989], ["O", 0.2281, 0.3614, 0.7436], ["O", 0.0671, 0.2185, 0.6121], ["O", 0.3998, 0.2223, 0.2125], ["Zr", 0.3067, 0.7484, 0.2609], ["O", 0.6361, 0.5191, 0.278], ["O", 0.0459, 0.2401, 0.3133], ["Zr", 0.7963, 0.114, 0.5011], ["O", 0.7865, 0.4133, 0.894], ["O", 0.5043, 0.9648, 0.8265], ["O", 0.9007, 0.6154, 0.9048], ["O", 0.3179, 0.8239, 0.4155], ["Zr", 0.0593, 0.3781, 0.1499], ["O", 0.4586, 0.9985, 0.5564], ["O", 0.5028, 0.0529, 0.0933], ["Sc", 0.0028, 0.325, 0.4657], ["O", 0.2061, 0.6112, 0.8366], ["O", 0.1829, 0.6428, 0.5246], ["Sc", 0.6069, 0.4741, 0.8858], ["O", 0.5592, 0.6509, 0.798], ["O", 0.3175, 0.8769, 0.133], ["O", 0.8325, 0.6311, 0.2077], ["Zr", 0.1628, 0.5359, 0.3799], ["O", 0.4262, 0.4631, 0.9007], ["O", 0.2066, 0.4175, 0.245], ["Zr", 0.592, 0.911, 0.4522], ["O", 0.4714, 0.9797, 0.317]]}, "structure_after_r2scan": {"lattice_angstrom": [[11.346, 0.18, 0.031], [0.18, 11.499, 0.134], [0.031, 0.134, 11.33]], "sites_fractional": [["Sc", 0.5064, 0.8883, 0.169], ["O", 0.7625, 0.5268, 0.4906], ["Sc", 0.5496, 0.1322, 0.2557], ["Zr", 0.8204, 0.9575, 0.1982], ["Sc", 0.5743, 0.8032, 0.8862], ["Zr", 0.0579, 0.158, 0.9913], ["O", 0.1327, 0.1508, 0.8199], ["Sc", 0.5231, 0.1782, 0.5529], ["Zr", 0.084, 0.0295, 0.7096], ["O", 0.0762, 0.757, 0.994], ["Zr", 0.7494, 0.256, 0.8017], ["O", 0.9898, 0.8891, 0.2418], ["N", 0.0584, 0.3573, 0.964], ["O", 0.6728, 0.4639, 0.7076], ["O", 0.4829, 0.7226, 0.2388], ["O", 0.6105, 0.8102, 0.0555], ["O", 0.0239, 0.5455, 0.1018], ["Sc", 0.8302, 0.5032, 0.0414], ["O", 0.9949, 0.4712, 0.3519], ["N", 0.191, 0.399, 0.5032], ["Zr", 0.7914, 0.9785, 0.742], ["Sc", 0.6481, 0.6277, 0.6083], ["O", 0.2211, 0.9284, 0.7936], ["Sc", 0.5468, 0.1037, 0.9302], ["Sc", 0.0576, 0.0499, 0.2575], ["O", 0.34, 0.5896, 0.364], ["Zr", 0.1845, 0.5286, 0.6517], ["O", 0.5544, 0.3265, 0.4578], ["O", 0.5567, 0.7679, 0.5297], ["O", 0.1655, 0.0156, 0.028], ["O", 0.7442, 0.8393, 0.8348], ["O", 0.5182, 0.5499, 0.515], ["Zr", 0.3774, 0.6276, 0.8272], ["O", 0.5783, 0.2821, 0.8779], ["Sc", 0.8465, 0.2181, 0.2502], ["O", 0.2272, 0.0606, 0.2964], ["Zr", 0.2492, 0.2425, 0.5966], ["Zr", 0.8474, 0.5249, 0.7512], ["Sc", 0.0727, 0.5479, 0.9294], ["O", 0.3356, 0.6254, 0.6527], ["O", 0.1456, 0.6835, 0.2516], ["O", 0.3475, 0.1921, 0.4503], ["Sc", 0.2207, 0.8591, 0.9608], ["Sc", 0.3726, 0.0134, 0.7224], ["O", 0.6348, 0.0999, 0.4208], ["Sc", 0.3806, 0.298, 0.8388], ["O", 0.2247, 0.046, 0.5914], ["N", 0.4017, 0.1923, 0.695], ["Sc", 0.3246, 0.0053, 0.4378], ["O", 0.3705, 0.1608, 0.9452], ["O", 0.8766, 0.3536, 0.6814], ["O", 0.9215, 0.047, 0.6217], ["O", 0.9438, 0.1069, 0.1238], ["Zr", 0.034, 0.3114, 0.7758], ["Sc", 0.8128, 0.4914, 0.329], ["O", 0.7176, 0.0871, 0.8622], ["O", 0.7258, 0.9493, 0.575], ["N", 0.6568, 0.563, 0.0254], ["O", 0.8021, 0.6676, 0.6758], ["O", 0.1669, 0.2159, 0.124], ["Zr", 0.6483, 0.6591, 0.1648], ["O", 0.9598, 0.9304, 0.8111], ["O", 0.8686, 0.3759, 0.1716], ["O", 0.6866, 0.8794, 0.287], ["Sc", 0.4033, 0.6852, 0.5044], ["Sc", 0.905, 0.7946, 0.912], ["N", 0.6957, 0.1989, 0.6354], ["O", 0.9186, 0.1984, 0.8594], ["O", 0.3811, 0.7662, 0.9253], ["O", 0.0298, 0.4964, 0.7447], ["O", 0.7166, 0.1205, 0.1872], ["Sc", 0.706, 0.3702, 0.5481], ["O", 0.8864, 0.0594, 0.3451], ["Sc", 0.9942, 0.7268, 0.1581], ["Sc", 0.4941, 0.4699, 0.373], ["O", 0.8567, 0.8377, 0.0722], ["Sc", 0.2529, 0.2473, 0.3007], ["N", 0.8255, 0.2886, 0.4228], ["Sc", 0.3159, 0.0928, 0.102], ["O", 0.2263, 0.3585, 0.7417], ["O", 0.0681, 0.2212, 0.6111], ["O", 0.3995, 0.2182, 0.2108], ["Zr", 0.304, 0.7532, 0.2621], ["O", 0.633, 0.5124, 0.279], ["O", 0.0468, 0.2373, 0.3142], ["Zr", 0.7999, 0.1167, 0.5015], ["O", 0.7836, 0.4121, 0.8963], ["O", 0.5059, 0.9634, 0.8335], ["O", 0.9014, 0.6123, 0.9053], ["O", 0.311, 0.8258, 0.4175], ["Zr", 0.0605, 0.3784, 0.1562], ["O", 0.4641, 0.9956, 0.562], ["O", 0.5076, 0.0495, 0.0966], ["Sc", 0.003, 0.3242, 0.4628], ["O", 0.2033, 0.6014, 0.8312], ["O", 0.1263, 0.6289, 0.5229], ["Sc", 0.6018, 0.4734, 0.8827], ["O", 0.5549, 0.654, 0.7867], ["O", 0.3251, 0.8805, 0.1343], ["O", 0.8262, 0.6276, 0.2004], ["Zr", 0.1588, 0.5366, 0.3769], ["O", 0.4223, 0.4669, 0.8844], ["O", 0.2098, 0.4147, 0.2432], ["Zr", 0.6017, 0.9179, 0.4537], ["O", 0.4732, 0.9823, 0.3242]]}, "run_times": ["r²SCAN and HSE06 on the channel's crystal in our DFT code (4 atoms): 11 s on 16 vCPUs (Intel Xeon).", "melt, quench and vibrations of the glass with PET-MAD, 6 runs (105 atoms): 2,000 to 2,181 s each on 4 vCPUs (AMD EPYC).", "r²SCAN relaxation of the glass in our DFT code, 6 runs (105 atoms): 146 to 685 s each on 16 vCPUs (AMD EPYC, Intel Xeon).", "levels of the glass in our DFT code, once with HSE06 and twice with dielectric-dependent PBE0, 6 runs (105 atoms): 254 to 1,085 s each on 16 vCPUs (AMD EPYC, Intel Xeon).", "melt and quench of the insulator on the channel with PET-MAD, 10 runs (289 atoms): 941 to 1,762 s each on 16 vCPUs (AMD EPYC, Intel Xeon).", "r²SCAN relaxation of the stack in our DFT code, 10 runs (379 atoms): 388 to 1,444 s each on 16 vCPUs (AMD EPYC, Intel Xeon)."]}